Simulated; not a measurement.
{"material": "amorphous Nb₀.₈Ba₀.₂O₂.₂ on monolayer WS₂", "family": "amorphous insulators on monolayer channels", "design": {"channel": "WS2", "host": "Nb", "guest": "Ba", "share": 0.2, "nitrogen": 0}, "what": "one periodic stack of amorphous Nb₀.₈Ba₀.₂O₂.₂ and monolayer WS₂, with two interfaces", "formula": "Ba7Nb28W12H8O81S24", "method": "A stack is periodic, with one perfect trigonal prismatic sheet of 12 formula units between the two faces of a film of the insulator. The film was melted and quenched alone by the learned potential PET-MAD, with every mass set to 25 u, and four hydrogens on each face, which extra anions balance (two H₂O in an oxide). Restraints kept it within 21 Å, the anions apart, and each hydrogen on an anion near its face. That potential, with D3's dispersion, laid the sheet on the film and set the stack's height. Then r²SCAN+rVV10 relaxed its atoms for up to about eight steps at Γ, and r²SCAN at one other k-point lined up the sheet and the film's middle by the potentials at their atoms. The insulator's edges are medians over 6 cells of the glass alone, which PET-MAD quenched and r²SCAN relaxed. They are from PBE0 with 1/ε∞ of exact exchange, in one snapshot of PET-MAD's zero-point and 300 K vibrations. The sheet is cut from the 2H crystal, as r²SCAN+rVV10 relaxes that. Its edges are the free sheet's in HSE06, each moved as spin–orbit coupling moves r²SCAN's. The code is our DFT code, but for the crystal, the spin–orbit shifts and the glass's ε∞, which are VASP's.", "check_against_measurements": {"summary": "This method failed its check, against 20 barriers for holes by photoemission on MoS₂ and WS₂ of one or more layers. A change of insulator was 1.31 eV off (root mean square), where 0.5 was allowed and predicting no change gives 1.28. The values were 1.0 eV off, and the worst, one each of TiO₂ and ZnO, 2.5 eV. Three changes of channel on silica were 0.95 eV off, against 0.57. Six conduction edges by internal photoemission were from 0.4 eV too low to 1.4 eV too high. These figures are from before hydrogen was tethered to the anions in the melt. The channel's gap, which the barrier for electrons subtracts, is unchecked, as are the density, the permittivity and the bonds.", "properties": {}}, "caveats": ["The barriers rest on the dipoles of the film's faces, which the potential and the assumed amount of hydrogen set, and the standard errors leave that out. The potential feels no long-range field, and nothing keeps a film unpolarised. So a stack's barriers are for the film's middle, between faces whose own can differ by 2 eV. An insulator that is grown on a sheet may meet it quite differently, and its screening of the sheet's gap isn't included.", "A stack has a gap if r²SCAN gives it over 0.3 eV at its one k-point. The others are averaged in, and the mean is unsound if they are the majority.", "By our own rule, a cell is partly crystallised if its cations' strongest Bragg peak is over half a perfect crystal's. Glassy ones have 0.15 to 0.4 of it, and some lie between.", "The hybrid's gaps of these glasses can miss those of real films by about 2 eV either way. Silica's is 9.9 eV against a measured 8.9 (Afanas'ev and Stesmans, 2000).", "The quick quench leaves defects in some films, such as molecules of water, or silicon with under four anions."], "this_stack": {"electron_barrier_ev": 0.61, "hole_barrier_ev": 2.743, "r2scan_gap_at_one_k_point_ev": 2.142}, "mean_of_all_stacks": {"electron_barrier_ev": 0.543, "hole_barrier_ev": 2.809, "percent_with_a_gap": 100.0}, "partly_crystallised": false, "strongest_bragg_peak_of_the_cations": 0.186, "closest_pair_across_without_hydrogen": {"atoms": "S–O", "angstrom": 3.02}, "hydrogens_on_no_anion": 0, "oxygens_with_two_or_more_hydrogens": 2, "quench_ps": 15.0, "structure_from_learned_potential": {"lattice_angstrom": [[10.97, 0.0, 0.0], [-5.485, 9.5, 0.0], [0.0, 0.0, 26.59]], "sites_fractional": [["W", 0.1786, 0.6851, 0.058], ["S", 0.8468, 0.3535, 0.9998], ["S", 0.8448, 0.3516, 0.1172], ["W", 0.3456, 0.0197, 0.057], ["S", 0.0107, 0.6841, 0.0003], ["S", 0.0132, 0.6859, 0.1172], ["W", 0.1788, 0.1854, 0.0589], ["S", 0.8456, 0.8516, 0.9995], ["S", 0.8459, 0.8529, 0.1171], ["W", 0.3456, 0.5188, 0.0592], ["S", 0.0125, 0.186, 1.0], ["S", 0.0113, 0.1853, 0.1171], ["W", 0.5122, 0.8525, 0.0575], ["S", 0.1799, 0.5177, 0.0003], ["S", 0.179, 0.5203, 0.1175], ["W", 0.5119, 0.3521, 0.0585], ["S", 0.1777, 0.0194, 0.9996], ["S", 0.1797, 0.0181, 0.1168], ["W", 0.6789, 0.6854, 0.0588], ["S", 0.3447, 0.3523, 0.0004], ["S", 0.3457, 0.3523, 0.1177], ["W", 0.845, 0.0184, 0.0582], ["S", 0.5124, 0.6843, 0.0002], ["S", 0.512, 0.6875, 0.1173], ["W", 0.6787, 0.1857, 0.0579], ["S", 0.3443, 0.851, 0.9983], ["S", 0.3459, 0.8546, 0.1146], ["W", 0.8451, 0.5184, 0.0589], ["S", 0.5128, 0.1873, 0.9989], ["S", 0.5112, 0.1845, 0.1164], ["W", 0.012, 0.8518, 0.0584], ["S", 0.6789, 0.5187, 0.0], ["S", 0.6782, 0.5185, 0.1175], ["W", 0.0123, 0.3526, 0.0589], ["S", 0.6794, 0.0192, 0.999], ["S", 0.6779, 0.0185, 0.1165], ["Nb", 0.479, 0.366, 0.4558], ["Ba", 0.9181, 0.8353, 0.8331], ["O", 0.0202, 0.7143, 0.7771], ["O", 0.4288, 0.4515, 0.5108], ["Ba", 0.1039, 0.2422, 0.7583], ["O", 0.2983, 0.2803, 0.4255], ["Nb", 0.527, 0.2929, 0.5635], ["Nb", 0.0175, 0.5496, 0.7436], ["O", 0.334, 0.8269, 0.5184], ["O", 0.1384, 0.43, 0.4619], ["O", 0.0952, 0.8279, 0.3746], ["O", 0.037, 0.5801, 0.3068], ["Nb", 0.8992, 0.2881, 0.4494], ["Nb", 0.4046, 0.6925, 0.7298], ["O", 0.0333, 0.699, 0.6809], ["Nb", 0.8751, 0.5864, 0.5138], ["O", 0.0155, 0.4201, 0.6944], ["O", 0.5336, 0.8302, 0.4324], ["O", 0.7151, 0.2017, 0.4876], ["O", 0.2294, 0.6896, 0.7301], ["O", 0.8118, 0.5897, 0.3505], ["O", 0.6198, 0.7628, 0.6025], ["O", 0.4146, 0.3781, 0.7919], ["O", 0.9945, 0.1792, 0.4315], ["Nb", 0.447, 0.6064, 0.3232], ["O", 0.62, 0.9664, 0.5197], ["O", 0.6069, 0.7767, 0.7496], ["O", 0.5947, 0.1921, 0.6794], ["O", 0.0539, 0.9647, 0.7389], ["O", 0.1031, 0.8452, 0.8992], ["O", 0.8377, 0.0143, 0.5787], ["O", 0.0963, 0.5874, 0.9018], ["Nb", 0.3765, 0.2189, 0.8419], ["Nb", 0.892, 0.6445, 0.6301], ["O", 0.6795, 0.2739, 0.5706], ["O", 0.3165, 0.79, 0.8433], ["Nb", 0.2067, 0.5911, 0.8542], ["O", 0.4978, 0.9133, 0.7111], ["O", 0.97, 0.7441, 0.4792], ["Nb", 0.6353, 0.4246, 0.3464], ["Nb", 0.193, 0.0869, 0.6233], ["O", 0.154, 0.4739, 0.2603], ["O", 0.9766, 0.3906, 0.3866], ["O", 0.7847, 0.4601, 0.6458], ["O", 0.0076, 0.915, 0.6226], ["Ba", 0.2224, 0.7231, 0.4277], ["O", 0.0985, 0.2791, 0.3386], ["O", 0.9347, 0.2382, 0.5219], ["O", 0.3411, 0.799, 0.2145], ["O", 0.8285, 0.8769, 0.4143], ["O", 0.4429, 0.3754, 0.8874], ["O", 0.5743, 0.5477, 0.4178], ["O", 0.0672, 0.4856, 0.8012], ["O", 0.6419, 0.6412, 0.8394], ["O", 0.6506, 0.3166, 0.3037], ["O", 0.2671, 0.9768, 0.6723], ["O", 0.3891, 0.563, 0.6868], ["O", 0.3638, 0.5932, 0.7932], ["O", 0.3962, 0.6294, 0.8929], ["O", 0.8618, 0.0124, 0.794], ["O", 0.583, 0.0157, 0.6053], ["Nb", 0.4509, 0.8261, 0.5638], ["O", 0.3982, 0.14, 0.605], ["O", 0.9704, 0.0581, 0.2345], ["O", 0.1906, 0.1267, 0.8319], ["O", 0.798, 0.6855, 0.5705], ["O", 0.8627, 0.2446, 0.284], ["O", 0.2112, 0.404, 0.8588], ["O", 0.4182, 0.6408, 0.2592], ["O", 0.1781, 0.1579, 0.5633], ["O", 0.7953, 0.1728, 0.7328], ["Nb", 0.1363, 0.8645, 0.7288], ["O", 0.4975, 0.4656, 0.3164], ["O", 0.9309, 0.8457, 0.2922], ["Nb", 0.0097, 0.3834, 0.3117], ["Nb", 0.8041, 0.2979, 0.683], ["Nb", 0.6491, 0.7477, 0.4239], ["O", 0.7789, 0.7037, 0.6672], ["Nb", 0.2392, 0.6743, 0.27], ["Ba", 0.8538, 0.0184, 0.3274], ["Nb", 0.8043, 0.8773, 0.63], ["O", 0.7446, 0.131, 0.4041], ["O", 0.4472, 0.2137, 0.5011], ["Nb", 0.457, 0.0019, 0.6584], ["Ba", 0.1757, 0.4004, 0.5681], ["O", 0.3505, 0.8164, 0.6232], ["Nb", 0.1709, 0.3434, 0.4068], ["O", 0.33, 0.73, 0.3297], ["O", 0.6682, 0.7327, 0.4964], ["O", 0.3844, 0.0597, 0.8793], ["O", 0.3104, 0.521, 0.3774], ["O", 0.494, 0.1824, 0.7986], ["Nb", 0.7143, 0.9762, 0.7556], ["Nb", 0.7601, 0.1426, 0.5574], ["O", 0.411, 0.6366, 0.5537], ["Ba", 0.9787, 0.9827, 0.4971], ["Nb", 0.4586, 0.5237, 0.8423], ["Nb", 0.5811, 0.6088, 0.5513], ["Nb", 0.9894, 0.7374, 0.3223], ["Ba", 0.5681, 0.4538, 0.7036], ["O", 0.8203, 0.4425, 0.7387], ["O", 0.6131, 0.7551, 0.3477], ["Nb", 0.4298, 0.9871, 0.8217], ["O", 0.2003, 0.2159, 0.666], ["O", 0.8482, 0.2384, 0.6231], ["O", 0.2917, 0.9445, 0.7727], ["O", 0.6625, 0.4772, 0.5112], ["O", 0.9137, 0.4655, 0.476], ["Nb", 0.5881, 0.0257, 0.4473], ["O", 0.4305, 0.0112, 0.4273], ["O", 0.9859, 0.6112, 0.5721], ["O", 0.5858, 0.3216, 0.4094], ["O", 0.7915, 0.9661, 0.6852], ["O", 0.1478, 0.7998, 0.2643], ["O", 0.5991, 0.9888, 0.8109], ["O", 0.5345, 0.4492, 0.6005], ["H", 0.4214, 0.7895, 0.2061], ["H", 0.201, 0.8916, 0.2494], ["H", 0.9954, 0.0986, 0.2014], ["H", 0.9761, 0.9727, 0.2361], ["H", 0.1058, 0.7582, 0.9041], ["H", 0.4618, 0.7271, 0.8999], ["H", 0.201, 0.9202, 0.8975], ["H", 0.1892, 0.3564, 0.8909]]}, "structure_after_r2scan": {"lattice_angstrom": [[10.97, 0.0, 0.0], [-5.485, 9.5, 0.0], [0.0, 0.0, 26.59]], "sites_fractional": [["W", 0.231, 0.7225, 0.0573], ["S", 0.8978, 0.3902, 0.9982], ["S", 0.8967, 0.3886, 0.1165], ["W", 0.3976, 0.0565, 0.0564], ["S", 0.0631, 0.7212, 0.9993], ["S", 0.0645, 0.723, 0.1165], ["W", 0.2311, 0.223, 0.0571], ["S", 0.8976, 0.8888, 0.9975], ["S", 0.8974, 0.8895, 0.1156], ["W", 0.3974, 0.556, 0.0575], ["S", 0.0646, 0.2237, 0.998], ["S", 0.0635, 0.2219, 0.1157], ["W", 0.5643, 0.8901, 0.0564], ["S", 0.2314, 0.5558, 0.9987], ["S", 0.2307, 0.5559, 0.1165], ["W", 0.5638, 0.3894, 0.057], ["S", 0.2305, 0.0566, 0.9978], ["S", 0.2313, 0.0561, 0.1159], ["W", 0.7308, 0.7228, 0.0569], ["S", 0.3972, 0.39, 0.9982], ["S", 0.3974, 0.3892, 0.1163], ["W", 0.897, 0.0558, 0.0565], ["S", 0.5638, 0.7222, 0.998], ["S", 0.5646, 0.7241, 0.116], ["W", 0.7307, 0.2228, 0.0568], ["S", 0.3965, 0.8887, 0.9974], ["S", 0.3987, 0.8911, 0.1153], ["W", 0.8969, 0.5555, 0.0577], ["S", 0.5644, 0.2235, 0.9976], ["S", 0.5638, 0.2224, 0.1158], ["W", 0.0642, 0.8894, 0.057], ["S", 0.731, 0.5559, 0.9981], ["S", 0.7299, 0.5561, 0.1162], ["W", 0.064, 0.3898, 0.0573], ["S", 0.7308, 0.0566, 0.9975], ["S", 0.7308, 0.056, 0.1157], ["Nb", 0.4479, 0.3433, 0.4537], ["Ba", 0.9197, 0.8365, 0.8399], ["O", 0.9927, 0.7043, 0.7766], ["O", 0.4115, 0.4467, 0.5036], ["Ba", 0.0923, 0.2353, 0.7591], ["O", 0.2605, 0.2437, 0.4279], ["Nb", 0.5177, 0.2771, 0.563], ["Nb", 0.9989, 0.5454, 0.747], ["O", 0.3099, 0.8055, 0.5414], ["O", 0.109, 0.4276, 0.445], ["O", 0.0994, 0.8405, 0.3882], ["O", 0.0109, 0.5877, 0.3143], ["Nb", 0.8659, 0.2685, 0.447], ["Nb", 0.3714, 0.6748, 0.7162], ["O", 0.0181, 0.686, 0.6816], ["Nb", 0.8522, 0.5691, 0.5154], ["O", 0.0035, 0.4173, 0.6943], ["O", 0.5008, 0.7938, 0.438], ["O", 0.6949, 0.1727, 0.4908], ["O", 0.2082, 0.6857, 0.7323], ["O", 0.8062, 0.6196, 0.3651], ["O", 0.6116, 0.7515, 0.6007], ["O", 0.3858, 0.3545, 0.7815], ["O", 0.9626, 0.1642, 0.4334], ["Nb", 0.4339, 0.5848, 0.3203], ["O", 0.5956, 0.9408, 0.5269], ["O", 0.572, 0.7714, 0.7319], ["O", 0.5867, 0.1969, 0.6796], ["O", 0.0391, 0.9626, 0.7304], ["O", 0.1256, 0.8557, 0.896], ["O", 0.8321, 0.0011, 0.5752], ["O", 0.1223, 0.602, 0.9004], ["Nb", 0.3625, 0.2039, 0.833], ["Nb", 0.8834, 0.6347, 0.6297], ["O", 0.6698, 0.2595, 0.5718], ["O", 0.3196, 0.7904, 0.8318], ["Nb", 0.2156, 0.5966, 0.8487], ["O", 0.4773, 0.9497, 0.7286], ["O", 0.9492, 0.7244, 0.4793], ["Nb", 0.6519, 0.4429, 0.3519], ["Nb", 0.1807, 0.0706, 0.6228], ["O", 0.0965, 0.4572, 0.266], ["O", 0.8837, 0.3564, 0.3862], ["O", 0.7749, 0.45, 0.6459], ["O", 0.9956, 0.8954, 0.6195], ["Ba", 0.1994, 0.7069, 0.4386], ["O", 0.0382, 0.2732, 0.3412], ["O", 0.9263, 0.2425, 0.5271], ["O", 0.2925, 0.7622, 0.2178], ["O", 0.8071, 0.8686, 0.4157], ["O", 0.4407, 0.3648, 0.8749], ["O", 0.5558, 0.5298, 0.4162], ["O", 0.0548, 0.4811, 0.8021], ["O", 0.6302, 0.6252, 0.8194], ["O", 0.733, 0.3744, 0.3113], ["O", 0.2523, 0.9571, 0.6712], ["O", 0.3347, 0.5229, 0.6805], ["O", 0.3496, 0.578, 0.7824], ["O", 0.4123, 0.6346, 0.8815], ["O", 0.8418, 0.9777, 0.7867], ["O", 0.5681, 0.0044, 0.612], ["Nb", 0.444, 0.8035, 0.5771], ["O", 0.3872, 0.1263, 0.607], ["O", 0.9084, 0.0228, 0.2309], ["O", 0.1732, 0.1181, 0.8309], ["O", 0.7745, 0.657, 0.5703], ["O", 0.825, 0.2183, 0.2758], ["O", 0.2135, 0.405, 0.8549], ["O", 0.3791, 0.6065, 0.2592], ["O", 0.1661, 0.144, 0.5638], ["O", 0.7851, 0.1624, 0.7334], ["Nb", 0.1191, 0.8583, 0.7292], ["O", 0.523, 0.4704, 0.3117], ["O", 0.9467, 0.8761, 0.3046], ["Nb", 0.9327, 0.3678, 0.3113], ["Nb", 0.7984, 0.2929, 0.6844], ["Nb", 0.6303, 0.73, 0.4234], ["O", 0.7674, 0.6949, 0.6659], ["Nb", 0.205, 0.6541, 0.2784], ["Ba", 0.8104, 0.0042, 0.3259], ["Nb", 0.7969, 0.867, 0.6292], ["O", 0.7011, 0.0906, 0.4067], ["O", 0.4247, 0.2002, 0.5019], ["Nb", 0.4516, 0.0083, 0.6643], ["Ba", 0.146, 0.3778, 0.597], ["O", 0.3761, 0.7874, 0.6475], ["Nb", 0.1425, 0.319, 0.4018], ["O", 0.3075, 0.6914, 0.3363], ["O", 0.6501, 0.7097, 0.4958], ["O", 0.3914, 0.0593, 0.8685], ["O", 0.3029, 0.4679, 0.3696], ["O", 0.4851, 0.1748, 0.7858], ["Nb", 0.6958, 0.9633, 0.7529], ["Nb", 0.757, 0.1289, 0.5592], ["O", 0.389, 0.6093, 0.5619], ["Ba", 0.9982, 0.9821, 0.4878], ["Nb", 0.4481, 0.5116, 0.8297], ["Nb", 0.56, 0.5884, 0.5501], ["Nb", 0.9925, 0.7585, 0.3348], ["Ba", 0.5616, 0.4474, 0.7034], ["O", 0.8026, 0.4269, 0.7402], ["O", 0.5901, 0.7426, 0.3485], ["Nb", 0.4351, 0.987, 0.8093], ["O", 0.1831, 0.2025, 0.6633], ["O", 0.8409, 0.2255, 0.6251], ["O", 0.2541, 0.9463, 0.7778], ["O", 0.6384, 0.4528, 0.5113], ["O", 0.8862, 0.4432, 0.4797], ["Nb", 0.5612, 0.9902, 0.4549], ["O", 0.3997, 0.9785, 0.4418], ["O", 0.9731, 0.5995, 0.572], ["O", 0.563, 0.3088, 0.4062], ["O", 0.7841, 0.9649, 0.6806], ["O", 0.153, 0.8122, 0.2803], ["O", 0.6037, 0.9782, 0.8134], ["O", 0.5115, 0.4273, 0.5988], ["H", 0.3676, 0.7453, 0.2082], ["H", 0.2115, 0.8989, 0.2626], ["H", 0.9721, 0.1103, 0.2141], ["H", 0.9618, 0.9775, 0.2399], ["H", 0.128, 0.7697, 0.9035], ["H", 0.4819, 0.7324, 0.8862], ["H", 0.2241, 0.9285, 0.89], ["H", 0.2012, 0.3653, 0.8883]]}, "definitions": "The barrier for holes is the channel's valence edge less the insulator's, and that for electrons is the insulator's conduction edge less the channel's. By our own rule, the glass's valence edge passes over one filled level for every 20 anions, which in oxides usually puts it 0.2 to 0.7 eV under the highest, and with nitrogen can put it further. Its conduction edge passes over up to as many empty levels that are spread over fewer than ten atoms.", "run_times": ["r²SCAN and HSE06 on the channel in our DFT code, 2 runs (3 to 12 atoms): 22 to 28 s each on 16 vCPUs (AMD EPYC, Intel Xeon).", "melt, quench and vibrations of the glass with PET-MAD, 6 runs (96 atoms): 2,030 to 2,293 s each on 4 vCPUs (AMD EPYC).", "r²SCAN relaxation of the glass in our DFT code, 6 runs (96 atoms): 212 to 888 s each on 16 vCPUs (AMD EPYC, Intel Xeon).", "levels of the glass in our DFT code, once with HSE06 and twice with dielectric-dependent PBE0, 6 runs (96 atoms): 299 to 425 s each on 16 vCPUs (AMD EPYC).", "melt and quench of the film with PET-MAD, 16 runs (124 atoms): 1,020 to 2,087 s each on 4 vCPUs (AMD EPYC, Intel Xeon).", "relaxation of the sheet on the film with PET-MAD and D3, 16 runs (160 atoms): 394 to 878 s each on 4 vCPUs (AMD EPYC).", "r²SCAN+rVV10 relaxation of the stack in our DFT code, 16 runs (160 atoms): 66 to 257 s each on 16 vCPUs (AMD EPYC, Intel Xeon)."]}